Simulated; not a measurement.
{"property": "how strain changes a hop's barrier", "host": "fcc Rh", "formula": "Rh", "defect": "a vacancy of Rh", "symbol": "v_Rh", "method": "Plane-wave PAW DFT, in a supercell of 108 sites with 4×4×4 k-points, Methfessel–Paxton smearing of 0.2 eV and the defect's own symmetry, at 0 K and without vibrations, dispersion or spin–orbit coupling. The hop is a nearest neighbour's into the vacancy, and no other path was searched. PBEsol relaxed the atoms to 0.005 eV/Å without strain, and to 0.01 at each strain of the series. The saddle, to twice those forces, came from a minimum-mode search on 2×2×2 k-points that tested its curvature and order once but not its ends, and was mostly followed by relaxations across that mode and our own Newton steps along it. r²SCAN and RPBE each moved the atoms again, without strain. Each method has its own lattice and elastic constants, and its cutoff's middle is 390 eV in PBEsol, 450 eV in r²SCAN and 390 eV in RPBE. Each relaxed cell was searched for lower electronic states of that symmetry. A strained one starts from the unstrained structure and magnetic order, so another form may come lower under strain. Dipoles come from the stress less the perfect supercell's, averaged over the defect's own symmetry.", "known_error": "This kind missed its check against measurements. The main methods missed five measured migration volumes, all small and four of them in metals, by 93% of their mean size on average, and one in its sign. PBEsol came within 15% on average of ten activation volumes of diffusion in Cu, Ag, Au and Al, but those are mostly the vacancy's formation. Five interstitials' anisotropies at rest in bcc metals came within 4% on average, though four were measured only as one range. No compound or saddle's anisotropy was checked. The k-mesh suits the barrier and the migration volume, in which its error mostly cancels, but is coarse for each state's own relaxation volume and dipole. ", "definitions": "Strain and stress are positive in tension. The conventional cell's a lies along x and its b in the plane of x and y, and tensors are listed as xx, yy, zz, yz, xz and xy. The elastic dipole is minus the formation energy's slope in the strain, with the atoms' chemical potentials fixed. The relaxation volume is that energy's slope in the pressure, where 1 Å³ is 6.24 meV/GPa. It's the crystal's change of volume at a fixed number of sites. An atom's listed neighbours are only its nearest, and may leave out bonds that are over about a tenth longer. So these volumes and the series leave out the new site that a vacancy's atom may take elsewhere, which its formation volume and enthalpy would include. The barrier is the saddle's energy over the lowest form's, which needn't lie beside it, and leaves out the defect's formation. The migration dipole is the saddle's less the mean over the lowest form's orientations, and a positive migration volume means that pressure raises the barrier. Under biaxial strain the crystal is a film on the named plane with a free face, and under uniaxial stress a bar along the named direction with free sides, both by linear elasticity. Slopes are for the printed orientation under each equivalent plane or direction. The series takes at each sign the one that lowers the energy most, as if the defect could turn, and does so for the form and the saddle separately, so it gives the easiest copy of this hop, which needn't be enough for long-range travel. The barrier's slopes hold only while a strain splits the lowest form's orientations by less than kT.", "notes": [], "host_crystal": {"space_group": "Fm-3m", "a_b_c_Å": {"PBEsol": [3.78, 3.78, 3.78], "r²SCAN": [3.8, 3.8, 3.8], "RPBE": [3.853, 3.853, 3.853]}, "volume_per_atom_Å3": {"PBEsol": 13.5, "r²SCAN": 13.72, "RPBE": 14.3}, "bulk_modulus_GPa": {"PBEsol": 296, "r²SCAN": 282, "RPBE": 239}, "elastic_constants_in_PBEsol_GPa": {"C11": 473, "C12": 208, "C44": 214}}, "lowest_form": {"structure_in_PBEsol": {"point_group_within_0.04_Å": "m-3m", "in_words": "A site of Rh, which in the perfect crystal has 12 neighbours at a mean 2.67 Å, is empty, with 12 Rh at 2.63 Å from its middle.", "nearest_atoms_Å": ["Rh 1.86 1.86 0.00", "Rh 1.86 0.00 1.86", "Rh 1.86 0.00 -1.86", "Rh -1.86 1.86 0.00", "Rh -1.86 -1.86 0.00", "Rh 0.00 -1.86 -1.86", "Rh -1.86 0.00 1.86", "Rh 0.00 1.86 1.86", "Rh 0.00 -1.86 1.86", "Rh 1.86 -1.86 0.00", "Rh -1.86 0.00 -1.86", "Rh 0.00 1.86 -1.86"]}, "elastic_dipole_eV": {"PBEsol": [-8.9, -8.9, -8.9, 0.0, 0.0, 0.0], "r²SCAN": [-8.7, -8.7, -8.7, 0.0, 0.0, 0.0], "RPBE": [-7.3, -7.3, -7.3, 0.0, 0.0, 0.0]}, "relaxation_volume_Å3": {"PBEsol": -4.8, "r²SCAN": -4.9, "RPBE": -4.9}}, "saddle": {"structure_in_PBEsol": {"point_group_within_0.04_Å": "mmm", "in_words": "One Rh lies between the sites, with 4 Rh at 2.45 Å. A site of Rh, which in the perfect crystal has 12 neighbours at a mean 2.67 Å, is empty, with 11 Rh at 2.57 to 2.79 Å from its middle. A second has the same distances.", "nearest_atoms_Å": ["Rh 0.00 0.00 0.00", "Rh 0.98 -0.98 2.02", "Rh -0.98 0.98 2.02", "Rh 0.98 -0.98 -2.02", "Rh -0.98 0.98 -2.02", "Rh -2.75 0.89 0.00", "Rh -0.89 2.75 0.00", "Rh 2.75 -0.89 0.00", "Rh 0.89 -2.75 0.00", "Rh 2.81 2.81 0.00", "Rh -2.81 -2.81 0.00", "Rh -2.81 -0.95 1.88", "Rh 0.95 2.81 1.88", "Rh 2.81 0.95 1.88", "Rh -0.95 -2.81 1.88", "Rh -2.81 -0.95 -1.88", "Rh 0.95 2.81 -1.88", "Rh 2.81 0.95 -1.88", "Rh -0.95 -2.81 -1.88"]}, "Bader_charges_and_volumes_in_PBEsol": "Rh +0.07 e and 16.1 Å³", "elastic_dipole_eV": {"PBEsol": [-8.1, -8.1, 5.3, 0.0, 0.0, 1.2], "r²SCAN": [-7.6, -7.6, 5.0, 0.0, 0.0, 1.5], "RPBE": [-6.4, -6.4, 5.1, 0.0, 0.0, 1.2]}, "relaxation_volume_Å3": {"PBEsol": -2.0, "r²SCAN": -1.9, "RPBE": -1.7}}, "hop": {"largest_moves_between_its_ends": "Rh by (-1.9, -1.9, 0.0) Å", "barrier_eV": {"PBEsol": 2.0, "r²SCAN": 1.87, "RPBE": 1.73}, "migration_dipole_eV": {"PBEsol": [0.8, 0.8, 14.1, 0.0, 0.0, 1.2], "r²SCAN": [1.1, 1.1, 13.7, 0.0, 0.0, 1.5], "RPBE": [0.8, 0.8, 12.4, 0.0, 0.0, 1.2]}, "migration_volume_Å3": {"PBEsol": 2.8, "r²SCAN": 3.0, "RPBE": 3.1}, "slopes_of_the_barrier": {"meV_per_%_of_biaxial_strain": {"(1 1 1), (1 1 -1)": {"PBEsol": -64, "r²SCAN": -61, "RPBE": -58}, "(1 -1 -1), (1 -1 1)": {"PBEsol": -89, "r²SCAN": -92, "RPBE": -82}}, "meV_per_%_of_strain_under_uniaxial_stress": {"[1 0 0], [0 1 0]": {"PBEsol": 38, "r²SCAN": 34, "RPBE": 31}, "[0 0 1]": {"PBEsol": -137, "r²SCAN": -130, "RPBE": -119}}}, "classical_rates_with_an_assumed_prefactor_of_1e13_per_s": {"at_400_°C": {"log10_of_hops_per_s": {"PBEsol": -2.0, "r²SCAN": -1.0, "RPBE": 0.1}, "factor_at_1_GPa_of_pressure": {"PBEsol": 0.74, "r²SCAN": 0.72, "RPBE": 0.71}, "range_of_the_methods_in_decades": 2.1}}}, "agreement_of_the_methods": "Each of the defect's volumes and slopes has 3 methods. Of the 7 that aren't close to zero, they agree on every sign, and their range is a median 11% of the largest size.", "series_in_PBEsol": {"hydrostatic_pressure": {"volume_change_%": [-1.5, 0.0, 1.5], "pressure_GPa": [4.63, 0.0, -4.26], "lowest_form": {"mean_distance_from_an_empty_site_of_Rh_to_its_neighbours_Å": [2.616, 2.634, 2.653]}, "saddle": {"mean_distance_from_an_empty_site_of_Rh_to_its_neighbours_less_any_that_has_left_its_site_Å": [2.669, 2.685, 2.701]}, "barrier_eV": [2.083, 2.004, 1.927]}, "biaxial_strain_on_(1 1 1)_unless_another_is_named": {"strain_%": [-2.0, -1.0, 0.0, 1.0, 2.0], "stress_GPa": [-14.8, -6.96, 0.0, 6.14, 11.53], "volume_change_per_unit_strain": 1.47, "lowest_form": {"mean_distance_from_an_empty_site_of_Rh_to_its_neighbours_Å": [2.602, 2.618, 2.634, 2.651, 2.668]}, "saddle": {"plane": ["(1 1 1)", "(1 1 1)", null, "(1 -1 -1)", "(1 -1 -1)"], "mean_distance_from_an_empty_site_of_Rh_to_its_neighbours_less_any_that_has_left_its_site_Å": [2.653, 2.669, 2.685, 2.699, 2.714]}, "barrier_eV": [2.081, 2.056, 2.004, 1.909, 1.804]}, "uniaxial_stress_along_[1 0 0]_unless_another_is_named": {"strain_%": [-1.0, 0.0, 1.0], "stress_GPa": [-3.49, 0.0, 3.43], "volume_change_per_unit_strain": 0.39, "lowest_form": {"mean_distance_from_an_empty_site_of_Rh_to_its_neighbours_Å": [2.63, 2.634, 2.638]}, "saddle": {"direction": ["[1 0 0]", null, "[0 0 1]"], "mean_distance_from_an_empty_site_of_Rh_to_its_neighbours_less_any_that_has_left_its_site_Å": [2.681, 2.685, 2.689]}, "barrier_eV": [1.961, 2.004, 1.868]}}, "run_times": ["PBEsol relaxation and search for lower states of the perfect supercell, in the DFT code (108 atoms): 56 s on 32 vCPUs (AMD EPYC).", "PBEsol relaxation and search for lower states, in the DFT code (107 atoms): 198 s on 32 vCPUs (AMD EPYC).", "PBEsol relaxations and searches for lower states under strain of the perfect supercell, in the DFT code, 5 runs (108 atoms): 118 to 421 s each on 32 vCPUs (AMD EPYC).", "PBEsol relaxations and searches for lower states under strain, in the DFT code, 3 runs (107 atoms): 413 to 486 s each on 32 vCPUs (AMD EPYC).", "PBEsol saddle search, in the DFT code (107 atoms): 449 s on 32 vCPUs (AMD EPYC).", "PBEsol saddle search and search for lower states, in the DFT code (107 atoms): 150 s on 32 vCPUs (AMD EPYC).", "PBEsol saddle searches and searches for lower states under strain, in the DFT code, 3 runs (107 atoms): 324 to 907 s each on 32 vCPUs (AMD EPYC).", "r²SCAN relaxation and search for lower states of the perfect supercell, in the DFT code (108 atoms): 114 s on 32 vCPUs (AMD EPYC).", "r²SCAN relaxation and search for lower states, in the DFT code (107 atoms): 442 s on 32 vCPUs (AMD EPYC).", "r²SCAN saddle search and search for lower states, in the DFT code (107 atoms): 402 s on 32 vCPUs (AMD EPYC).", "RPBE relaxation and search for lower states of the perfect supercell, in the DFT code (108 atoms): 70 s on 32 vCPUs (AMD EPYC).", "RPBE relaxation and search for lower states, in the DFT code (107 atoms): 190 s on 32 vCPUs (AMD EPYC).", "RPBE saddle search and search for lower states, in the DFT code (107 atoms): 181 s on 32 vCPUs (AMD EPYC)."]}